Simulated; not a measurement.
{"what": "Modifying a surface, as before an etch: O replaced by S, on bare α-MoO₃(010)", "coverage": "9 exchanges in the cell, which is 7.0 per nm², or 1 for each (1×1) cell of the unreconstructed face", "series": "The coverage changes, through 1, 2, 4, 7, 9 and 14 in the cell.", "method": "Plane-wave PAW DFT in our DFT code, with a smooth cutoff centred on 570 eV, a Γ-centred 2×2 mesh, a dipole correction, and Gaussian smearing of 0.02 eV, extrapolated to zero. Slabs and gases were relaxed in r²SCAN+rVV10. RPBE, rev-vdW-DF2 and HSE06 are single points on the r²SCAN+rVV10 structures and lattice, and of those only rev-vdW-DF2 has dispersion. The cell keeps the untreated lattice, so a modified layer can be strained. Energies have no zero-point, thermal or spin–orbit terms, and none is a barrier. Each slab's energy had a search for lower electronic states, spin-polarised ones included (a lighter one in HSE06). Each gas is the lowest of a few shapes, in each functional's own lowest spin, which needn't be the measured ground state.", "starting_surface": "Mo₁₈O₅₄, over 129.2 Å². The slab was cut from the bulk crystal, with one double layer of octahedra, of which the lower Mo and two in three of their O are held. The face's indices are those of the setting Pbnm. The slab is one sheet, which is too thin for a step that removes Mo.", "search": "Basin hopping with short anneals, on the learned potentials PET-MAD-XS and PET-MAD-S (1.6), which have no spin, tried 15,899 structures, with the added atoms on the surface, in its bonds and beneath it. The surface's own atoms could move, but none was added or lost beyond the exchange, which fixes only the net composition. A structure didn't count if a molecule had come off, if two like added atoms had bonded, if one lay among the held atoms, or if it stood over 6 Å above the starting top. DFT calculated 16 of them and relaxed 3, with PET-MAD-S choosing the optimiser's steps. The lowest in this cell needn't be the real surface's form, nor one that it can reach.", "known_errors": "This surface's values haven't been checked against measurements. On elemental metals, r²SCAN+rVV10 overbound 14 measured adatoms by a mean 12% of their bonds (0.41 eV), and RPBE erred by 5%. Against nine measured enthalpies of reactions among main-group gases, the bare electronic energies were off by a mean 2% (0.16 eV) in r²SCAN+rVV10, 8% in RPBE, 5% in rev-vdW-DF2 and 2% in HSE06. Against four of tungsten's fluorides, which also lack spin–orbit coupling, r²SCAN+rVV10 overbound by a mean 7% (0.9 eV). Removal energies haven't been checked against measurements, and aren't etch rates. They can jump by several eV between coverages, with how well the hole heals. Of about 1,600 whose remaining atoms another calculation also reached, a fifth were over 10% lower with the rest in its lowest known form. RPBE's removal energies can be far below the others'. In one test each on Si, TiN and HfO₂, relaxing the slabs in RPBE at its own volume raised them by 1, 5 and 19% (up to 0.65 eV), which closed under a fifth of that difference. A second search, twice as hard and from another seed, ended over 0.05 eV a cell above or below the first in 3 of 78 plain overlayers, and in 33 of 76 rebuilt layers. Those 33 differed by a median 3% of the mean reaction energy (0.04 eV), and four by over 10%. On the same structures and one k-point, VASP differed from our DFT code by a mean 0.7% in both 173 reaction energies (0.01 eV) and 100 removal energies (0.03 eV).", "lowest_structure_in_r²SCAN+rVV10": "The added atoms lie on the surface, and break none of its back bonds.", "reaction_energies_eV (negative is downhill)": [{"reaction": "O(surface) + H₂S(g) → S(surface) + H₂O(g)", "mean_from_the_starting_surface": {"r²SCAN+rVV10": -0.12, "RPBE": 0.09, "rev-vdW-DF2": -0.15, "HSE06": -0.05}, "methods_on_its_sign": "they disagree, though the two with dispersion agree", "mean_from_7_to_9_in_the_cell": {"r²SCAN+rVV10": -0.12, "RPBE": 0.12, "rev-vdW-DF2": -0.15, "HSE06": -0.04}}, {"reaction": "O(surface) + 1/2 S₂(g) → S(surface) + 1/2 O₂(g)", "mean_from_the_starting_surface": {"r²SCAN+rVV10": 1.54, "RPBE": 1.68, "rev-vdW-DF2": 1.51, "HSE06": 1.62}, "methods_on_its_sign": "they agree"}], "the_modified_layer": {"about": "All in r²SCAN+rVV10, as means over each group. For the surface's own atoms, two numbers are the values before and after the modification. Bonds are judged by distance. A back bond joins two of the starting surface's atoms, other than H and terminal groups, and counts as broken once it's 25% longer or another atom has gone into it. ICOHP (more negative for a stronger covalent bond, and not a bond energy) and the bond order ICOBI come from our DFT code's own, still provisional projection, and compare only between bonds of the same elements. Bader's charges are left out where their basins are in doubt. Löwdin's depend on the projection, and show only trends.", "added_atoms": [{"atoms": "9 S, bonded to 1 Mo", "height_over_those_Å": 2.1, "Bader_charge_e": -0.42, "Löwdin_charge_e": -0.13, "S–Mo": {"length_Å": 2.114, "ICOHP_eV": -7.71, "ICOBI": 1.96}}], "lowest_and_highest_added_atom_over_the_starting_top_Å": [0.42, 0.42], "mean_distance_to_the_nearest_like_added_atom_Å": {"S": 3.68}, "the_surface's_atoms": [{"atoms": "9 Mo, bonded to 1 S of the added atoms", "rise_Å": -0.02, "Bader_charge_e": [2.8, 2.47], "change_of_Löwdin_charge_e": -0.3, "back_bonds_an_atom": {"before": 4.0, "kept": 4.0, "new": {"O": 1.0}}, "kept_back_bonds": {"to": "O", "length_Å": [1.952, 1.948], "ICOHP_eV": [-5.58, -5.72], "ICOBI": [0.773, 0.79]}}], "broken_back_bonds_in_the_cell": 0}, "levels_eV": {"about": "The edges are the highest filled and lowest empty levels on the mesh, from the vacuum over the top face. The whole slab's are often states of its untreated back, so the upper half's take only levels with a third or more of their weight above about the starting slab's middle, and can jump by 1 eV or more as a level crosses that share. They are a thin slab's, which may be surface states, and aren't the bulk's ionisation energy or electron affinity.", "edges": {"r²SCAN+rVV10": {"before": {"whole_slab": [-8.9, -6.58], "upper_half": [-8.9, -6.58]}, "after": {"whole_slab": [-7.23, -5.61], "upper_half": [-7.23, -5.24]}}, "HSE06": {"before": {"whole_slab": [-9.62, -6.35], "upper_half": [-9.62, -6.35]}, "after": {"whole_slab": [-7.59, -5.22], "upper_half": [-7.59, -4.89]}}}, "rise_of_the_vacuum_level_over_the_held_atoms'_potential": {"r²SCAN+rVV10": -0.94, "RPBE": -0.87, "rev-vdW-DF2": -0.99, "HSE06": -1.09}}, "other_structures": {"others_that_r²SCAN+rVV10_relaxed_to_within_0.01_to_0.2_eV_a_cell": 0}, "structure": {"about": "Relaxed in r²SCAN+rVV10, in Cartesian Å, and without its 36 deepest atoms.", "cell": [[11.036, 0.0, 0.0], [0.0, 11.71, 0.0], [0.0, 0.0, 26.0]], "added": ["S 4.59 7.92 8.65", "S 8.27 0.12 8.65", "S 0.91 4.02 8.65", "S 0.91 0.12 8.65", "S 4.59 0.12 8.65", "S 0.91 7.92 8.65", "S 4.59 4.02 8.65", "S 8.27 7.92 8.65", "S 8.27 4.02 8.65"], "others": ["Mo 4.59 8.12 6.54", "Mo 4.59 4.22 6.54", "Mo 8.27 0.32 6.54", "Mo 0.91 0.32 6.54", "Mo 0.91 4.22 6.54", "Mo 0.91 8.12 6.54", "Mo 4.59 0.32 6.54", "Mo 8.27 4.22 6.54", "Mo 8.27 8.12 6.54", "O 8.27 9.85 6.34", "O 0.91 2.05 6.34", "O 0.91 9.85 6.34", "O 8.27 5.95 6.34", "O 0.91 5.95 6.34", "O 4.59 9.85 6.34", "O 4.59 2.05 6.34", "O 4.59 5.95 6.34", "O 8.27 2.05 6.34", "O 10.11 7.80 6.04", "O 10.11 11.71 6.04", "O 6.43 3.90 6.04", "O 2.75 11.71 6.04", "O 2.75 3.90 6.04", "O 2.75 7.80 6.04", "O 6.43 7.80 6.04", "O 6.43 11.71 6.04", "O 10.11 3.90 6.04"]}, "beyond_DFT": {"method": "The RPA is exact exchange and the random-phase approximation's correlation on PBEsol's orbitals, in our DFT code, as single points without spin on the r²SCAN+rVV10 structures, and rSE adds renormalised single excitations. The slabs have one shifted k-point, or 2×2 where that needed a large correction, and 10 Å or more of vacuum, and the response a cutoff of 200 eV, with our DFT code's own corrections for the mesh and that cutoff. A 2×2 mesh moved three such energies by at most 2%, and six with large corrections by 1 to 22% (about 0.02 eV at most). 400 eV moved three on Si(100) by about 1%. These values haven't been checked against measurements.", "k_mesh": "1×1", "reaction": "O(surface) + H₂S(g) → S(surface) + H₂O(g)", "mean_from_the_starting_surface_eV": {"RPA": -0.22, "RPA+rSE": -0.0}, "doubts": ["rSE may overbind on a metal with an empty d shell: against 13 measured adsorptions on TiO₂ it did so by a mean 29% (0.23 eV), where the plain RPA erred by 8%."]}, "run_times": ["r²SCAN+rVV10 relaxation of the starting surface in our DFT code, with other functionals' single points (72 atoms): 564 s on 16 vCPUs (AMD EPYC).", "r²SCAN+rVV10 relaxations of a gas in our DFT code, with other functionals' single points, 4 runs (2 to 3 atoms): 143 to 800 s each on 8 vCPUs (AMD EPYC).", "relaxations with the treatment undone, on the learned potential PET-MAD-S (1.6): 97 s on 16 vCPUs (AMD EPYC).", "HSE06 single points in our DFT code, from r²SCAN+rVV10's states (72 atoms): 723 s on 32 vCPUs (AMD EPYC 9755).", "basin hopping on the learned potentials PET-MAD-XS and PET-MAD-S (1.6), 2 runs (72 atoms): 1,002 to 1,402 s each on 16 vCPUs (AMD EPYC, Intel Xeon).", "r²SCAN+rVV10 relaxations of a coverage's candidates in our DFT code, with other functionals' single points (72 atoms): 1,610 s on 16 vCPUs (Intel Xeon 6975P-C).", "HSE06 single points in our DFT code, from r²SCAN+rVV10's states (72 atoms): 39 s on one H100.", "the RPA on PBEsol's orbitals, in our DFT code, 4 runs (3 to 72 atoms): 13 to 48 s each on one H100."]}